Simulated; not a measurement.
{"formula": "NaY(SO4)2", "space_group": "P2_1/m", "property": "electric field gradients and quadrupole couplings", "method": {"name": "r²SCAN", "program": "dft", "known_error": "In our tests on 74 crystals, 83 quadrupole couplings of various elements lay typically 10% from the measured ones, and within 25% four times in five, though small ones can be far off."}, "notes": ["The gradients are for atoms at rest. Vzz is the tensor's principal value of largest size. A coupling is the size of eQVzz/h, for the isotope's tabulated quadrupole moment Q (Stone, IAEA, INDC(NDS)-0833, 2021). A site's number counts its element's sites in the structure's order.", "The remaining notes are on the crystal's structure and ground state.", "The gap in r²SCAN is typically 20 to 30% too narrow, by our tests."], "caution": "Some of these results are doubtful; see the notes after them.", "values": {"sites": {"Na": {"Vzz_1e21_V_per_m2": -1.26, "asymmetry": 0.85, "Vzz_axis": "along b (towards a neighbouring O)", "isotope": "23Na", "quadrupole_coupling_size_MHz": 3.18, "highest_NQR_line_MHz": 1.77}, "Y": {"Vzz_1e21_V_per_m2": 5.35, "asymmetry": 0.7}, "S1": {"Vzz_1e21_V_per_m2": 1.35, "asymmetry": 0.03, "isotope": "33S", "quadrupole_coupling_size_MHz": 2.26, "highest_NQR_line_MHz": 1.13}, "S2": {"Vzz_1e21_V_per_m2": -2.54, "asymmetry": 0.08, "isotope": "33S", "quadrupole_coupling_size_MHz": 4.27, "highest_NQR_line_MHz": 2.14}, "O1": {"Vzz_1e21_V_per_m2": 13.2, "asymmetry": 0.2, "isotope": "17O", "quadrupole_coupling_size_MHz": 8.14, "highest_NQR_line_MHz": 2.42}, "O2": {"Vzz_1e21_V_per_m2": 13.3, "asymmetry": 0.09, "isotope": "17O", "quadrupole_coupling_size_MHz": 8.23, "highest_NQR_line_MHz": 2.46}, "O3": {"Vzz_1e21_V_per_m2": 12.6, "asymmetry": 0.01, "isotope": "17O", "quadrupole_coupling_size_MHz": 7.78, "highest_NQR_line_MHz": 2.33}, "O4": {"Vzz_1e21_V_per_m2": 13.3, "asymmetry": 0.3, "isotope": "17O", "quadrupole_coupling_size_MHz": 8.24, "highest_NQR_line_MHz": 2.43}, "O5": {"Vzz_1e21_V_per_m2": 13.0, "asymmetry": 0.19, "isotope": "17O", "quadrupole_coupling_size_MHz": 8.05, "highest_NQR_line_MHz": 2.4}, "O6": {"Vzz_1e21_V_per_m2": 13.9, "asymmetry": 0.03, "isotope": "17O", "quadrupole_coupling_size_MHz": 8.58, "highest_NQR_line_MHz": 2.57}}}, "structure": {"cell": {"a": 4.671, "b": 6.898, "c": 9.527, "beta": 97.32}, "sites": [["Na", "2e", 0.1348, 0.25, 0.3457], ["Y", "2e", 0.1516, 0.25, 0.8188], ["S", "2e", 0.6398, 0.25, 0.0719], ["S", "2e", 0.6658, 0.25, 0.5867], ["O", "2e", 0.322, 0.25, 0.0651], ["O", "2e", 0.3616, 0.25, 0.6171], ["O", "2e", 0.6707, 0.25, 0.435], ["O", "2e", 0.7, 0.25, 0.9209], ["O", "4f", 0.1801, 0.5802, 0.3418], ["O", "4f", 0.2334, 0.5773, 0.8544]], "relaxed_in": "r²SCAN", "starting_structure": "a guess, made by putting other elements into another crystal's structure, and relaxing or resizing it with learned potentials"}, "ground_state": {"method": "r²SCAN", "program": "dft", "energy_above_hull_meV_per_atom": 0, "magnetic_order": "none"}, "notes_on_the_results": {"notes": ["Where the asymmetry is near 1, Vzz's sign and axis say little."]}, "run_times": {"this_property": ["r²SCAN single point with electric field gradients (24 atoms, 126 k-points): 11 s on 16 vCPUs (Intel Xeon)."]}}